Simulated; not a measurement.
{"formula": "BaAtF", "space_group": "P4/nmm", "property": "band gap", "method": {"name": "HSE06, without phonons or spin–orbit coupling, but for the values that name the coupling", "program": "dft", "known_error": "We have no test against measurement on compounds of At, and in our tests on ten ionic halides to which it gave 4 to 6 eV, HSE06 was 1.1 to 2.6 eV narrower than the measured band gap."}, "notes": ["The change that spin–orbit coupling makes to the gap is from HSE06 made self-consistent with it.", "The remaining notes are on the crystal's structure and ground state.", "Nearly all the compounds of At from which the hull is built are copies of like elements' compounds, so a missing competing phase is likelier than usual.", "Spin–orbit coupling, left out unless a result names it, is strong in At. In our r²SCAN tests it raised four astatides' formation energies by 0.2 eV per At atom, lowered KAtF₄'s by as much, and narrowed the astatides' gaps by up to 0.9 eV."], "values": {"band_gap_eV": 4.58, "gap_type": "direct", "valence_top_at": "Γ", "conduction_bottom_at": "Γ", "least_direct_gap_eV": 4.58, "band_gap_with_spin_orbit_eV": 3.64, "least_direct_gap_with_spin_orbit_eV": 3.64}, "structure": {"origin_choice": 2, "cell": {"a": 4.683, "c": 8.255}, "sites": [["Ba", "2c", 0.25, 0.25, 0.159], ["At", "2c", 0.25, 0.25, 0.6537], ["F", "2a", 0.75, 0.25, 0]], "relaxed_in": "r²SCAN+rVV10", "starting_structure": "a guess, made by putting other elements into another crystal's structure, with its cell estimated from like compounds, by learned potentials and a fit to DFT's volumes"}, "ground_state": {"method": "r²SCAN+rVV10", "program": "dft", "energy_above_hull_meV_per_atom": 0, "band_gap_eV": 4.1, "band_gap_with_spin_orbit_eV": 3.22, "magnetic_order": "none"}, "run_times": {"this_property": ["HSE06 single point with band energies (6 atoms, 32 k-points, bands at 2 k-points): 12 s on 16 vCPUs (Intel Xeon).", "HSE06 single point (6 atoms, 18 k-points): 7 s on 16 vCPUs (Intel Xeon).", "HSE06+SOC single point (6 atoms, 18 k-points): 74 s on 16 vCPUs (Intel Xeon).", "Together these used 25 vCPU-minutes."]}}